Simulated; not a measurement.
{"fragment": "Ti(N(CH3)2)2(CH3)Cl", "formula": "TiC5H15N2Cl", "face": "Al₃Ti(110)", "about": "Part of a network of reactions for the thermal atomic layer deposition of Al3Ti on itself. The slab was cut from the crystal at rev-vdW-DF2's lattice (a = 3.833, c = 8.610 Å), and is 8.1 Å thick, with its lowest 57% of atoms held and Al outermost. In rev-vdW-DF2 it had the lowest surface energy of 23 endings of 9 low-index faces that aren't polar, each in its smallest cell, at chemical potentials midway between those of the film's equilibria with its two neighbouring solids. In rev-vdW-DF2's tests of this slab with Cl, CO and an adatom, a finer k-mesh than the energies' moved an energy of adsorption by up to 0.03 eV (1.9%), a wider cell (where the site was the same) by 0.007 eV (0.5%), and more held layers by 0.07 eV (4.5%), where the percentages are of those energies' mean size.", "method": "Plane-wave PAW DFT. rev-vdW-DF2 made the structures and vibrations, from starts that learned potentials proposed, and r²SCAN+rVV10, optB88-vdW and RPBE are single points on those structures. optB88-vdW is close kin to rev-vdW-DF2, so their agreement shows little, and RPBE has no dispersion, so it binds large fragments too weakly. A star marks what is adsorbed. Each fragment is alone in its cell on a clean face, where a film that grows is crowded and rough. Energies are electronic, with no zero-point energy unless they say so. The slab is Al66Ti18, with its lowest 48 atoms held, in a cell of 1.40 nm² by 25 Å, with a dipole correction. Its k-mesh is 2×2 shifted for structures and 3×3 shifted for energies, which are extrapolated from a Gaussian smearing of 0.2 eV. Each energy had a search for lower electronic states. rev-vdW-DF2's also tested for a magnet, and the other methods have spin only where it found one. Free molecules and solids were relaxed in rev-vdW-DF2 too, in cells and meshes of their own, and each method has one cutoff for them and the slab. Atoms count as bonded within 1.22 times the sum of their covalent radii plus 0.1 Å, and hollows of different stacking aren't told apart. Wavenumbers are with the slab held still, so by the reduced mass the stretch of a bond to one of its atoms is too low, by up to about half where that atom is much the lighter.", "search": "The learned potential PET-MAD relaxed 112 starts, which were made by docking it at random sites. It then tried 96 changes to the lowest. Another learned potential relaxed 144 more starts. DFT relaxed 2 of the proposed structures.", "known_errors": ["Against 9 binding energies of H, O and small molecules on Ru, Rh and Ir, derived from measurements, the mean absolute error was 0.33 eV (29% of the mean size) in rev-vdW-DF2, 0.49 (43%) in r²SCAN+rVV10, 0.33 (29%) in optB88-vdW and 0.29 (25%) in RPBE. In rev-vdW-DF2, all of them were too strong. RPBE's error is mostly that of NH₃ and two alkanes, which it binds too weakly or not at all. In rev-vdW-DF2, 7 differences between them of over 0.2 eV (0.61 on average) were 25% off, and 100% had the right sign. So rev-vdW-DF2 missed our pass mark (0.2 eV and 25%, with differences under 50% off and 85% right in sign). Trends between faces are barely tested. No measured case had a halogen, a precursor or a large ligand, or was on Mo or a compound.", "In all 26 whole reactions that were checked against tabulated enthalpies (of metal halides, carbonyls and RuO₄), all four methods put the way from the gaseous precursor to the film too far uphill, by a mean 1.6 to 1.9 eV a molecule (47% to 57% of the mean size). Their spread doesn't show this error, and how it's shared among the steps is unknown.", "A random 75 early fragments were searched again, about three times as hard and from another seed. In rev-vdW-DF2 that found a state over 0.1 eV lower (3% of a mean formation energy) in 6 of them, by at most 0.8 eV. The larger ones among them had had about 50 to 65 starts on PET-MAD, where later ones have 112."], "first_starts_that_became_something_else_on_PET-MAD": {"Ti(N(CH3)2)2Cl* + CH3*": 11}, "formation_energy_eV": {"reaction": "Ti(solid) + 5 CH4(g) + 2 NH3(g) + HCl(g) → Ti(N(CH3)2)2(CH3)Cl* + 6 H2(g)", "rev-vdW-DF2": 0.04, "r²SCAN+rVV10": 0.24, "optB88-vdW": -0.27, "RPBE": 3.09, "range": "3.36 eV, 369% of their mean size (0.51 eV without RPBE)", "signs": "differ"}, "in_rev-vdW-DF2": {"bonded": "Ti to 4 Al and 1 Ti; C to 1 Al; N to 1 Al (×2); Cl to 1 Al", "bonds_to_the_slab_Å": {"Ti1–Ti(s)": [2.79], "Ti1–Al(s)": [2.79, 2.87, 2.93, 3.02], "C2–Al(s)": [2.19], "N10–Al(s)": [1.98], "N19–Al(s)": [1.98], "Cl24–Al(s)": [2.44]}, "own_bonds_Å": {"Ti1–C2": 2.31, "Ti1–N10": 2.27, "C6–N10": 1.49, "N10–C11": 1.48, "Ti1–N19": 2.26, "C15–N19": 1.48, "N19–C20": 1.48, "Ti1–Cl24": 2.43}, "bader_charge_e": -1.7, "bader_charges_e": {"Ti1": 1.28, "C2": -0.69, "C6": 0.3, "N10": -1.34, "C11": 0.29, "C15": 0.3, "N19": -1.34, "C20": 0.29, "Cl24": -0.76}, "work_function_eV": {"clean": 4.3, "with_it": 3.71}, "d_band_centre_of_the_bonded_atoms_when_clean_eV": 1.23, "largest_move_of_a_slab_atom_Å": 0.18, "poses_and_their_eV_above_it_on_the_structures_mesh": [["Ti to 4 Al and 1 Ti; C to 1 Al; N to 1 Al (×2); Cl to 1 Al", 0.0], ["Ti to 4 Al and 1 Ti; C to 1 Al; N to 1 Al (×2); Cl to 1 Al", 0.45]], "structure_Å": "Ti1 0.00 0.00 1.54; C2 1.59 -1.52 2.25; H3 2.63 -1.18 2.33; H4 1.60 -2.59 2.51; H5 1.04 -1.06 3.10; C6 0.99 2.85 2.91; H7 1.81 3.59 2.95; H8 0.75 2.54 3.94; H9 0.11 3.35 2.48; N10 1.42 1.69 2.08; C11 2.75 1.31 2.60; H12 3.25 0.58 1.94; H13 2.68 0.88 3.62; H14 3.41 2.20 2.66; C15 -0.98 -2.92 2.78; H16 -0.66 -2.71 3.81; H17 -1.82 -3.64 2.82; H18 -0.17 -3.43 2.25; N19 -1.41 -1.69 2.07; C20 -2.71 -1.32 2.68; H21 -2.57 -0.99 3.73; H22 -3.39 -2.19 2.69; H23 -3.20 -0.51 2.13; Cl24 -1.68 1.54 2.37; Ti(s) -0.03 0.09 -1.24; Al(s) 1.38 2.18 0.16; Al(s) -1.45 -2.03 0.13; Al(s) -1.42 2.20 0.05; Al(s) 1.37 -1.97 0.12"}, "run_times": ["a search for a fragment's poses with the learned potential PET-MAD (108 atoms): 722 s on 16 vCPUs (AMD EPYC).", "relaxations with a learned potential, and not DFT (108 atoms): 31 s on one shared H100.", "rev-vdW-DF2 relaxation of a slab, 3 runs (84 to 108 atoms): 22 to 387 s each on 16 vCPUs (AMD EPYC, Intel Xeon).", "rev-vdW-DF2 single point on a slab, with a search for lower electronic states, 3 runs (84 to 108 atoms): 16 to 228 s each on 16 vCPUs (AMD EPYC).", "r²SCAN+rVV10 single point on a slab, with a search for lower electronic states, 2 runs (84 to 108 atoms): 87 to 550 s each on 16 vCPUs (AMD EPYC, Intel Xeon).", "optB88-vdW single point on a slab, with a search for lower electronic states, 2 runs (84 to 108 atoms): 23 to 42 s each on 16 vCPUs (AMD EPYC).", "RPBE single point on a slab, with a search for lower electronic states, 2 runs (84 to 108 atoms): 21 to 66 s each on 16 vCPUs (AMD EPYC, Intel Xeon).", "rev-vdW-DF2 force constants of an adsorbate by finite differences in the DFT code, 4 runs (108 atoms): 426 to 1,410 s each on 16 vCPUs (AMD EPYC, Intel Xeon)."]}